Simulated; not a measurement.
{"material": "amorphous Si₅₁Ta₃₁Hf₁₈ oxide", "family": "optical oxide films and glasses", "design": {"base": "Si", "second": "Ta", "second_percent": 31, "third": "Hf", "third_percent": 18, "fourth": null, "fourth_percent": 0}, "nominal_atomic_percent": {"Hf": 5.71, "O": 68.3, "Si": 16.16, "Ta": 9.83}, "method": "One cell of this glass, which learned potentials quenched from the melt and DFT then relaxed. One cell's values scatter about the glass's. Springs kept the hot anions from pairing. So fast a quench leaves more disorder than a real glass has, and the composition may really crystallise or unmix. VASP then calculated the cells in r²SCAN+rVV10 at one k-point, without spin. A learned potential proposes how the ions follow a strain or a field, and directions in which it slides are pinned. That can leave one cell's modulus a fifth too high. The moduli are Voigt's averages, an upper bound. Neighbours are counted within 1.32 times the cation's usual distance to its three nearest anions, and their means are over the cations. The mean bond length averages each kind of bond's median. The formation energy is from the elements' crystals and molecules, with no correction. The electrons' responses are plain r²SCAN's. The spectrum is of independent electrons on a finer mesh, with the empty bands raised by HSE06's shift. Tauc's line is fitted where α is 30,000 to 200,000 per cm, and no gap is given where it ends well below the cells' lowest transitions. The index is at 633 nm, from ε∞ in a finite field, with that spectrum's dispersion.", "check_against_measurements": {"summary": "Against measurements on dense films and bulk glasses of oxides and oxynitrides, this method's mean error, and its root-mean-square error in a change, were: density 1% low and 5% (45 cases); Young's modulus 18% low and 21% (29 cases); index 1% high and 3% (34 cases); dielectric constant κ 3% low and 37% (76 cases); Tauc gap 13% low and 23% (31 cases, and 1 with no value). Over amorphous materials of all sorts, they were 1% high and 2% for 50 bond lengths, and 1% high and 13% for 53 coordination numbers. No formation energy or thermal conductivity was compared.", "properties": {"density": {"bar": "met", "least_change_taken_as_resolved": "12%"}, "Young's modulus": {"bar": "missed, with an error in a change of 21% (23% among films), against a bar of 11% and 64% for predicting no change", "least_change_taken_as_resolved": "26%"}, "refractive index": {"bar": "missed, with an error in a change of 4.1% among films, against a bar of 3.5% and 19% for predicting no change", "least_change_taken_as_resolved": "7%"}, "dielectric constant κ": {"bar": "missed, with an error in a change of 37% (45% among films), against a bar of 15% and 90% for predicting no change", "least_change_taken_as_resolved": "57%"}, "Tauc gap": {"bar": "missed, with an error in a change of 23%, against a bar of 9% and 39% for predicting no change", "least_change_taken_as_resolved": "26%"}, "mean bond length": {"bar": "missed, with an error in a change of 2.7% among films, against a bar of 2% and 22% for predicting no change", "least_change_taken_as_resolved": "4%"}, "mean coordination number": {"bar": "missed, with an error in a change of 13% (15% among films), against a bar of 10% and 69% for predicting no change", "least_change_taken_as_resolved": "17%"}}}, "atoms_in_the_cell": {"Hf": 5, "O": 67, "Si": 16, "Ta": 10}, "density_g_per_cm3": 4.775, "youngs_modulus_gpa": 71.904, "mean_coordination": 4.774, "mean_bond_length_angstrom": 1.814, "formation_energy_ev_per_atom": -3.049, "static_dielectric_constant": 7.893, "refractive_index": 1.732, "tauc_gap_ev": 5.237, "bulk_modulus_gpa": 48.043, "shear_modulus_gpa": 28.749, "electronic_dielectric_constant": 2.922, "hse06_gap_between_levels_at_gamma_ev": 4.802, "failures": [], "structure_from_the_learned_potential": {"cubic_cell_side_angstrom": 11.411, "positions_angstrom": {"Hf": [[6.652, 3.544, 5.542], [10.11, 6.861, 2.947], [8.638, 10.131, 2.248], [2.923, 3.923, 6.667], [5.74, 10.494, 3.877]], "O": [[10.479, 9.029, 8.456], [6.44, 1.052, 4.986], [4.0, 0.255, 3.837], [8.122, 0.543, 7.018], [9.151, 2.797, 8.751], [1.009, 3.5, 6.849], [6.462, 7.134, 5.056], [0.324, 0.94, 0.311], [3.06, 10.372, 11.357], [4.326, 1.596, 10.353], [4.67, 8.838, 4.171], [6.256, 9.014, 8.461], [9.219, 5.426, 8.557], [9.984, 8.711, 2.521], [9.927, 2.619, 6.223], [9.776, 5.519, 1.567], [4.178, 3.841, 2.469], [1.258, 4.491, 2.165], [6.962, 1.593, 9.607], [10.425, 0.399, 8.16], [5.914, 10.69, 10.535], [10.741, 10.38, 6.211], [8.542, 7.743, 9.712], [6.016, 10.403, 6.089], [8.312, 10.536, 9.339], [5.27, 3.807, 10.932], [6.899, 4.184, 8.986], [7.174, 0.406, 2.654], [4.393, 6.236, 3.696], [8.848, 6.415, 4.313], [5.51, 0.243, 7.946], [8.031, 9.602, 0.485], [7.547, 5.104, 6.172], [2.905, 1.266, 1.032], [5.949, 8.123, 11.165], [0.346, 1.308, 5.338], [8.7, 7.431, 6.711], [2.561, 5.706, 7.57], [1.434, 0.053, 2.943], [2.473, 4.714, 4.468], [7.424, 9.505, 3.685], [5.226, 10.032, 1.663], [2.877, 2.115, 5.505], [2.323, 10.475, 5.721], [1.837, 8.141, 6.943], [3.843, 9.626, 7.684], [1.297, 10.426, 8.102], [5.373, 1.529, 1.243], [0.038, 3.824, 4.401], [10.059, 2.862, 1.316], [3.732, 7.96, 1.002], [0.979, 9.388, 0.719], [2.622, 4.004, 0.082], [8.778, 4.291, 10.874], [2.223, 7.72, 9.522], [0.13, 6.636, 8.287], [1.521, 6.519, 0.477], [8.99, 0.643, 4.444], [6.344, 2.338, 7.061], [9.323, 1.085, 10.96], [0.011, 4.497, 11.223], [4.116, 3.322, 8.099], [6.039, 7.554, 2.329], [7.65, 2.957, 3.906], [0.436, 6.378, 3.771], [9.907, 0.27, 1.999], [4.762, 4.11, 5.152]], "Si": [[1.375, 4.873, 0.587], [7.642, 1.353, 3.831], [0.039, 2.906, 5.733], [4.003, 4.707, 3.812], [5.31, 8.434, 1.182], [8.503, 4.175, 9.272], [9.967, 4.3, 0.54], [10.217, 1.319, 0.861], [7.887, 6.573, 5.574], [11.111, 10.335, 7.823], [5.436, 7.474, 3.852], [1.705, 6.973, 8.08], [6.485, 0.674, 6.663], [2.349, 9.654, 7.119], [5.391, 10.038, 7.611], [1.013, 4.896, 3.696]], "Ta": [[5.55, 2.834, 9.254], [9.689, 7.238, 8.311], [1.619, 11.288, 1.098], [2.215, 8.195, 11.364], [9.893, 0.683, 6.074], [8.689, 0.969, 9.231], [2.384, 0.561, 4.621], [4.136, 2.924, 0.718], [7.295, 9.146, 10.179], [4.713, 0.069, 0.176]]}}, "structure_relaxed_by_dft": {"cubic_cell_side_angstrom": 11.367, "positions_angstrom": {"Hf": [[6.639, 3.503, 5.512], [10.084, 6.86, 2.947], [8.62, 10.107, 2.248], [2.902, 3.927, 6.633], [5.712, 10.463, 3.843]], "O": [[10.462, 8.996, 8.463], [6.434, 1.107, 4.969], [3.995, 0.281, 3.792], [8.092, 0.534, 7.006], [9.131, 2.776, 8.725], [0.99, 3.499, 6.832], [6.424, 7.119, 5.068], [0.329, 0.997, 0.296], [3.043, 10.309, 11.32], [4.301, 1.584, 10.305], [4.64, 8.817, 4.159], [6.274, 8.959, 8.402], [9.181, 5.392, 8.5], [9.986, 8.716, 2.53], [9.862, 2.593, 6.191], [9.749, 5.537, 1.554], [4.159, 3.815, 2.466], [1.246, 4.455, 2.148], [6.932, 1.566, 9.577], [10.396, 0.403, 8.137], [5.89, 10.614, 10.48], [10.723, 10.318, 6.195], [8.533, 7.678, 9.72], [5.987, 10.387, 6.046], [8.309, 10.465, 9.308], [5.264, 3.78, 10.888], [6.865, 4.161, 8.926], [7.151, 0.413, 2.615], [4.36, 6.216, 3.685], [8.814, 6.411, 4.304], [5.485, 0.232, 7.926], [8.006, 9.556, 0.492], [7.52, 5.071, 6.147], [2.902, 1.252, 1.021], [5.922, 8.056, 11.119], [0.346, 1.297, 5.323], [8.651, 7.426, 6.703], [2.582, 5.707, 7.526], [1.407, 0.055, 2.931], [2.456, 4.687, 4.457], [7.4, 9.479, 3.685], [5.218, 9.983, 1.654], [2.85, 2.138, 5.455], [2.342, 10.458, 5.706], [1.807, 8.125, 6.9], [3.842, 9.557, 7.659], [1.318, 10.409, 8.089], [5.357, 1.512, 1.248], [0.018, 3.806, 4.376], [9.988, 2.873, 1.336], [3.703, 7.916, 1.023], [0.934, 9.366, 0.694], [2.612, 3.988, 0.058], [8.71, 4.286, 10.838], [2.22, 7.704, 9.475], [0.142, 6.59, 8.25], [1.497, 6.489, 0.466], [8.943, 0.626, 4.419], [6.303, 2.33, 7.061], [9.261, 1.064, 10.952], [11.36, 4.46, 11.162], [4.067, 3.287, 8.061], [6.027, 7.519, 2.337], [7.64, 2.976, 3.853], [0.452, 6.37, 3.763], [9.907, 0.281, 2.016], [4.757, 4.094, 5.142]], "Si": [[1.357, 4.847, 0.57], [7.625, 1.371, 3.782], [0.024, 2.897, 5.715], [3.986, 4.684, 3.807], [5.281, 8.375, 1.18], [8.463, 4.155, 9.234], [9.907, 4.302, 0.539], [10.182, 1.338, 0.872], [7.852, 6.552, 5.569], [11.085, 10.295, 7.812], [5.407, 7.446, 3.856], [1.707, 6.956, 8.043], [6.46, 0.675, 6.643], [2.351, 9.625, 7.094], [5.384, 9.983, 7.576], [1.001, 4.875, 3.677]], "Ta": [[5.52, 2.807, 9.195], [9.663, 7.201, 8.288], [1.583, 11.243, 1.084], [2.197, 8.174, 11.319], [9.855, 0.657, 6.045], [8.661, 0.952, 9.207], [2.372, 0.575, 4.589], [4.115, 2.911, 0.71], [7.278, 9.083, 10.144], [4.699, 0.058, 0.175]]}}, "run_times": ["melt and quench on the learned potential PET-MAD-S 1.6 (with VASP's single points, to correct its pressure), 4 runs (98 to 101 atoms): 5,416 to 7,381 s each on 4 vCPUs (AMD EPYC, Intel Xeon).", "r²SCAN+rVV10 relaxation in VASP, 6 runs (98 to 104 atoms): 418 to 1,033 s each on 16 vCPUs (AMD EPYC, Intel Xeon).", "r²SCAN response to a field in VASP, 4 runs (98 to 104 atoms): 1,715 to 2,877 s each on 16 vCPUs (AMD EPYC).", "r²SCAN+rVV10 force constants in VASP, 4 runs (98 to 104 atoms): 538 to 915 s each on 16 vCPUs (AMD EPYC, Intel Xeon).", "r²SCAN+rVV10 elastic constants in VASP, 6 runs (98 to 104 atoms): 867 to 1,376 s each on 16 vCPUs (AMD EPYC, Intel Xeon).", "HSE06 levels in VASP, 4 runs (98 to 104 atoms): 210 to 261 s each on 16 vCPUs (AMD EPYC, Intel Xeon).", "r²SCAN optical spectrum in VASP, 4 runs (98 to 104 atoms): 543 to 1,136 s each on 16 vCPUs (AMD EPYC, Intel Xeon).", "r²SCAN response to a field in VASP (again, by damped steps, as the Born charges had missed their sum rule), 2 runs (98 to 101 atoms): 1,416 to 3,328 s each on 16 vCPUs (AMD EPYC, Intel Xeon).", "melt and quench on the learned potential PET-MAD-S 1.6, 2 runs (104 atoms): 4,682 to 4,737 s each on 4 vCPUs (Intel Xeon)."]}